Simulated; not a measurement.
{"material": "Hf0.5Zr0.5O2 with uncompensated vacancies on 1.56% of the O sites, as a (111) film at 0% biaxial strain", "series": ["Hf0.5Zr0.5O2 with n uncompensated anion vacancies, in a cell of 32 formula units, as a (111) film at 0% strain: the number n changes", "Fluorite oxides with 1 uncompensated anion vacancy, in a cell of 32 formula units, as a (111) film at 0% strain: the host changes", "Hf0.5Zr0.5O2 with 1 uncompensated anion vacancy, in a cell of 32 formula units, as a (111) film: the strain changes"], "method": "Plane-wave PAW DFT in our DFT code, with static nuclei, in a neutral periodic cell of 32 formula units, Hf16Zr16O63. Structures were searched with the learned potential PET-MAD, which also proposed the steps, and relaxed on r²SCAN+rVV10's forces at the k-point (¼, ¼, ¼). Values in r²SCAN, PBEsol and LDA are each relaxed again in that functional, on its own lattice, and HSE06's are single points on the r²SCAN+rVV10 structures. Energies, gaps and charges are taken on four k-points that include Γ, after a search for lower electronic states, which also tries spin in the main method, and in the others if the gap is narrow. A gap is between the last filled and the first empty level there, a defect's included. The smooth cutoff is centred at 570 eV, or 510 eV in HSE06. The film is a bulk cell with no surfaces, whose plane is held at this strain from the same composition's stress-free polar phase (positive is tensile). It can stretch and shear out of that plane. The polar phase's long axis is a, its polar and spacer layers alternate along b, and its polar axis is c. Space groups are those of the pure oxides. Each phase was tested for a plateau by relaxing its atoms further, towards 0.001 eV/Å, and then its cell if they moved, and any fall of over 0.5 meV per formula unit was kept. The cations are in one fixed quasi-random arrangement. Coordinations are Hoppe's effective ones, with their weighted bond lengths. Uncompensated vacancies were put in one at a time, and r²SCAN+rVV10 tried each on every distinct site of each stress-free phase. The search for the tetragonal phase leans against forms in which Hf and Zr lose their eighth bond, and of two searches for a sevenfold phase, one that keeps it whole is preferred to one that half collapses. Each rival phase is clamped to the same plane, in the lowest of the orientations that fit it best. The polar phase has the film's named orientation, and is listed again in its own lowest one, which is the fair match for its rivals. Lattices are in the first one's axes. The orientations that are tried follow the pure phase's shape and symmetry, so with dopants or vacancies an untried one can lie lower. The other methods keep the main one's orientations, which needn't be their lowest, as the functionals differ in how far they favour a denser one. A phase that wasn't found may last in an orientation that fits less well. Two cells' levels are lined up by the mean electrostatic potential at their O atoms. There is no vibrational, surface or interface energy.", "known_errors": ["The checks against measurements give mean differences, for r²SCAN+rVV10 unless another method is named. Our marks were set beforehand. A value's is in brackets, and changes between compositions or stresses have to be within 50% of their size, with 80% going the right way.", "The polar phase's lattice constants, against measured ones of HfO2 with Ce, Y or Zr and of ZrO2: 0.6% off on 16 values (mark 1%). This met our marks.", "The HSE06 gap, against a film of Hf0.5Zr0.5O2: 6% too high on 1 value (mark 10%). This met our marks.", "The tetragonal phase's energy over the monoclinic's at 0 K, against the heats of that change in hot HfO2 and ZrO2: 28% too high on 2 values (mark 30%); the change is 98% off. This missed our marks.", "Whether the dopants with which one lab found a high remanent polarisation (Y, La, Sr, Ba, Nd, Sm and Er) favour polar over monoclinic HfO2, at 6.25%, more than those with a low one (Al, Ga, In, Mg, Co and Ni): 42 of 42 pairs go the right way. This met our marks. The order within either group wasn't tested.", "Which way HfO2's phases move with more Y, Sr, Ba, Mg or Ce, against experiment: 5 of 6 go the right way. This met our marks. The wrong one is Mg's.", "Other dopants weren't checked, nor the effects of vacancies or strain.", "VASP's r²SCAN+rVV10 differs by 6% on 23 energies (of 36 meV per formula unit on average).", "In undoped crystals, on 33 energies (of 47 meV per formula unit on average), the differences from the RPA are 6% for r²SCAN+rVV10, 33% for r²SCAN, 13% for PBEsol, 35% for LDA and 50% for HSE06.", "A doped cell's stress-free phases are searched twice, the second time harder. So a lower form may remain.", "Another quasi-random arrangement of the dopants changed 84 energies between phases by 24% on average, and 28 meV per formula unit at most."], "doubts": ["Some of these results are doubtful; see the notes after them."], "energy_over_the_polar_phase_meV_per_formula_unit": {"monoclinic (P2₁/c)": {"r²SCAN+rVV10": 52.0, "r²SCAN": 31.8, "PBEsol": 41.5, "LDA": 63.3, "HSE06": 17.5, "methods_agree_on_the_sign": "yes"}, "antipolar orthorhombic (Pbca)": {"r²SCAN+rVV10": -17.6, "r²SCAN": -13.8, "PBEsol": -15.1, "LDA": -17.0, "HSE06": -11.8, "methods_agree_on_the_sign": "yes"}, "tetragonal (P4₂/nmc)": {"r²SCAN+rVV10": 52.1, "r²SCAN": 54.3, "PBEsol": 49.7, "LDA": 39.3, "HSE06": 52.1, "methods_agree_on_the_sign": "yes"}, "best-oriented polar": {"r²SCAN+rVV10": 0.0, "r²SCAN": 0.0, "PBEsol": 0.0, "LDA": 0.0, "HSE06": 0.0, "methods_agree_on_the_sign": "too close to tell"}}, "lowest_of_these": {"r²SCAN+rVV10": "antipolar", "r²SCAN": "antipolar", "PBEsol": "antipolar", "LDA": "antipolar", "HSE06": "antipolar"}, "changes": {"from": "Hf0.5Zr0.5O2 with uncompensated vacancies on 1.56% of the O sites, stress-free", "the monoclinic (P2₁/c) phase's energy over that of the polar phase in the film's named orientation, in meV per formula unit": {"r²SCAN+rVV10": 84.8, "r²SCAN": 81.3, "PBEsol": 91.6, "LDA": 101.1, "HSE06": 76.8, "methods_agree_on_the_sign": "yes"}, "the antipolar orthorhombic (Pbca) phase's energy over that of the polar phase in the film's named orientation, in meV per formula unit": {"r²SCAN+rVV10": 0.6, "r²SCAN": 0.8, "PBEsol": 0.6, "LDA": 0.6, "HSE06": 0.3, "methods_agree_on_the_sign": "too close to tell"}, "the tetragonal (P4₂/nmc) phase's energy over that of the polar phase in the film's named orientation, in meV per formula unit": {"r²SCAN+rVV10": 0.8, "r²SCAN": 0.5, "PBEsol": 0.9, "LDA": 1.9, "HSE06": 0.9, "methods_agree_on_the_sign": "too close to tell"}, "the polar phase's gap, in eV": {"r²SCAN+rVV10": 0.0, "r²SCAN": -0.01, "PBEsol": -0.01, "LDA": -0.01, "HSE06": -0.01, "methods_agree_on_the_sign": "too close to tell"}, "the polar phase's last filled and first empty levels, in eV": {"HSE06": [0.0, 0.0]}}, "phases": {"polar orthorhombic (Pca2₁)": {"search": "PET-MAD relaxed 1 start, of which 1 kept this phase, and r²SCAN+rVV10 refined 2.", "r²SCAN+rVV10": {"a_b_c_A": [5.249, 5.042, 5.055], "volume_per_cation_site_A3": 33.45, "by_element": {"Hf": {"coordination": 6.8, "bond_A": 2.133, "bader_charge_e": 2.73}, "Zr": {"coordination": 6.5, "bond_A": 2.143, "bader_charge_e": 2.62}, "O": {"coordination": 3.4, "bond_A": 2.137, "bader_charge_e": -1.36}}, "mean_anion_shifts_from_fluorite_A": {"tetragonal_along_a": 0.359, "polar_along_c": 0.295, "antipolar_along_c": 0.291}, "mean_stress_in_the_plane_GPa": 0.2, "rms_shift_from_the_pure_phase_A": 0.03}, "r²SCAN": {"a_b_c_A": [5.264, 5.054, 5.071]}, "PBEsol": {"a_b_c_A": [5.24, 5.037, 5.048]}, "LDA": {"a_b_c_A": [5.196, 5.0, 5.004]}, "gap_eV": {"r²SCAN+rVV10": 1.78, "r²SCAN": 1.75, "PBEsol": 1.43, "LDA": 1.4, "HSE06": 2.41}, "lowest_sites_found": [{"what": "anion vacancy", "bonded_sites": ["Zr", "Zr", "Zr", "Zr"]}]}, "monoclinic (P2₁/c)": {"search": "PET-MAD relaxed 2 starts, of which 2 kept this phase, and r²SCAN+rVV10 refined 3.", "r²SCAN+rVV10": {"a_b_c_A": [5.07, 5.182, 5.392], "angles_deg": [84.9, 88.2, 90.4], "volume_per_cation_site_A3": 35.25, "by_element": {"Hf": {"coordination": 6.3, "bond_A": 2.118, "bader_charge_e": 2.73}, "Zr": {"coordination": 6.0, "bond_A": 2.127, "bader_charge_e": 2.61}, "O": {"coordination": 3.2, "bond_A": 2.126, "bader_charge_e": -1.36}}, "mean_stress_in_the_plane_GPa": 3.1}, "r²SCAN": {"a_b_c_A": [5.082, 5.193, 5.414], "angles_deg": [84.8, 88.2, 90.5]}, "PBEsol": {"a_b_c_A": [5.068, 5.177, 5.387], "angles_deg": [84.9, 88.1, 90.4]}, "LDA": {"a_b_c_A": [5.027, 5.14, 5.332], "angles_deg": [84.9, 88.2, 90.3]}, "gap_eV": {"r²SCAN+rVV10": 1.78, "r²SCAN": 1.77, "PBEsol": 1.44, "LDA": 1.4, "HSE06": 2.42}, "last_filled_and_first_empty_levels'_shifts_from_the_polar_phase_eV": {"HSE06": [0.06, 0.07]}, "lowest_sites_found": [{"what": "anion vacancy", "bonded_sites": ["Zr", "Zr", "Zr", "Zr"]}]}, "antipolar orthorhombic (Pbca)": {"search": "PET-MAD relaxed 6 starts, of which 6 kept this phase, and r²SCAN+rVV10 refined 3.", "r²SCAN+rVV10": {"a_b_c_A": [5.243, 5.022, 5.057], "angles_deg": [90.2, 90.0, 90.3], "volume_per_cation_site_A3": 33.29, "by_element": {"Hf": {"coordination": 6.9, "bond_A": 2.137, "bader_charge_e": 2.73}, "Zr": {"coordination": 6.6, "bond_A": 2.147, "bader_charge_e": 2.61}, "O": {"coordination": 3.4, "bond_A": 2.14, "bader_charge_e": -1.36}}, "mean_stress_in_the_plane_GPa": 1.0}, "r²SCAN": {"a_b_c_A": [5.254, 5.036, 5.073], "angles_deg": [90.1, 90.1, 90.3]}, "PBEsol": {"a_b_c_A": [5.236, 5.017, 5.05], "angles_deg": [90.2, 90.0, 90.2]}, "LDA": {"a_b_c_A": [5.196, 4.979, 5.006], "angles_deg": [90.2, 90.0, 90.2]}, "gap_eV": {"r²SCAN+rVV10": 1.8, "r²SCAN": 1.78, "PBEsol": 1.43, "LDA": 1.39, "HSE06": 2.44}, "last_filled_and_first_empty_levels'_shifts_from_the_polar_phase_eV": {"HSE06": [-0.03, -0.01]}, "lowest_sites_found": [{"what": "anion vacancy", "bonded_sites": ["Zr", "Zr", "Zr", "Zr"]}]}, "tetragonal (P4₂/nmc)": {"search": "PET-MAD relaxed 3 starts, of which 3 kept this phase, and r²SCAN+rVV10 refined 4.", "r²SCAN+rVV10": {"a_b_c_A": [5.192, 5.059, 5.059], "angles_deg": [89.7, 90.6, 90.4], "volume_per_cation_site_A3": 33.22, "by_element": {"Hf": {"coordination": 6.6, "bond_A": 2.139, "bader_charge_e": 2.74}, "Zr": {"coordination": 6.5, "bond_A": 2.153, "bader_charge_e": 2.62}, "O": {"coordination": 3.3, "bond_A": 2.145, "bader_charge_e": -1.36}}, "mean_stress_in_the_plane_GPa": -0.1, "rms_shift_from_the_pure_phase_A": 0.04, "share_of_Hf_and_Zr_with_eight_bonds_of_those_that_vacancies_allow": 1}, "r²SCAN": {"a_b_c_A": [5.214, 5.071, 5.071], "angles_deg": [89.8, 90.6, 90.4]}, "PBEsol": {"a_b_c_A": [5.177, 5.052, 5.053], "angles_deg": [89.7, 90.7, 90.5]}, "LDA": {"a_b_c_A": [5.12, 5.014, 5.014], "angles_deg": [89.7, 90.8, 90.7]}, "gap_eV": {"r²SCAN+rVV10": 1.64, "r²SCAN": 1.65, "PBEsol": 1.3, "LDA": 1.24, "HSE06": 2.29}, "last_filled_and_first_empty_levels'_shifts_from_the_polar_phase_eV": {"HSE06": [0.21, 0.08]}, "lowest_sites_found": [{"what": "anion vacancy", "bonded_sites": ["Zr", "Zr", "Zr", "Zr"]}]}, "best-oriented polar": {"search": "PET-MAD relaxed 5 starts, of which 5 kept this phase, and r²SCAN+rVV10 refined 3.", "r²SCAN+rVV10": {"a_b_c_A": [5.249, 5.042, 5.055], "volume_per_cation_site_A3": 33.45, "by_element": {"Hf": {"coordination": 6.8, "bond_A": 2.133, "bader_charge_e": 2.73}, "Zr": {"coordination": 6.5, "bond_A": 2.143, "bader_charge_e": 2.62}, "O": {"coordination": 3.4, "bond_A": 2.137, "bader_charge_e": -1.36}}, "mean_stress_in_the_plane_GPa": 0.2}, "r²SCAN": {"a_b_c_A": [5.264, 5.054, 5.071]}, "PBEsol": {"a_b_c_A": [5.24, 5.037, 5.048]}, "LDA": {"a_b_c_A": [5.196, 5.0, 5.004]}, "gap_eV": {"r²SCAN+rVV10": 1.78, "r²SCAN": 1.75, "PBEsol": 1.43, "LDA": 1.4, "HSE06": 2.42}, "last_filled_and_first_empty_levels'_shifts_from_the_polar_phase_eV": {"HSE06": [-0.01, 0.0]}}, "non-polar orthorhombic (Pbcn)": {"not_found": "It wasn't found without stress, so it wasn't tried as a film."}}, "r²SCAN+rVV10_structure_of_the_polar_phase": {"cell_A": [[10.498, 0.006, 0.002], [-0.001, 10.085, 0.002], [-0.001, 0.006, 10.11]], "fractional_positions": {"Hf": "0.0158 0.0086 0.0002; 0.0159 0.0092 0.4998; 0.9830 0.2398 0.7490; 0.0159 0.5082 0.5009; 0.9836 0.7411 0.2496; 0.2662 0.2424 0.5004; 0.2665 0.7410 0.5005; 0.4840 0.2419 0.2507; 0.4839 0.2411 0.7500; 0.5163 0.5086 0.0010; 0.5160 0.5088 0.5001; 0.4844 0.7404 0.2508; 0.7340 0.0087 0.7500; 0.7663 0.2402 0.9993; 0.7654 0.2411 0.5003; 0.7664 0.7414 0.0009", "Zr": "0.9844 0.2422 0.2499; 0.0128 0.5088 0.9965; 0.9857 0.7409 0.7513; 0.2342 0.0087 0.2511; 0.2335 0.0093 0.7479; 0.2656 0.2425 0.9993; 0.2336 0.5090 0.2488; 0.2335 0.5072 0.7507; 0.2670 0.7431 0.0011; 0.5164 0.0093 0.0003; 0.5154 0.0091 0.4995; 0.4844 0.7415 0.7496; 0.7347 0.0087 0.2499; 0.7345 0.5083 0.2501; 0.7340 0.5074 0.7501; 0.7666 0.7419 0.5006", "O": "0.1331 0.1435 0.1244; 0.1170 0.1455 0.3762; 0.1318 0.1461 0.6242; 0.1158 0.1450 0.8750; 0.0658 0.4115 0.1845; 0.1838 0.4121 0.4344; 0.0641 0.4093 0.6807; 0.1834 0.4148 0.9337; 0.1310 0.6456 0.1198; 0.1168 0.6466 0.3765; 0.1335 0.6473 0.6321; 0.0656 0.9103 0.1812; 0.1841 0.9113 0.4343; 0.0640 0.9127 0.6807; 0.1814 0.9080 0.9279; 0.3839 0.1068 0.1257; 0.3667 0.1075 0.3754; 0.3833 0.1063 0.6248; 0.3669 0.1063 0.8750; 0.3160 0.3393 0.1822; 0.4333 0.3405 0.4313; 0.3146 0.3356 0.6825; 0.4336 0.3417 0.9295; 0.3846 0.6052 0.1255; 0.3670 0.6060 0.3755; 0.3833 0.6051 0.6241; 0.3626 0.6079 0.8754; 0.3160 0.8384 0.1847; 0.4336 0.8387 0.4317; 0.3160 0.8398 0.6796; 0.4351 0.8407 0.9315; 0.6334 0.1463 0.1257; 0.6168 0.1468 0.3756; 0.6332 0.1455 0.6258; 0.6179 0.1458 0.8750; 0.5647 0.4110 0.1812; 0.6833 0.4107 0.4331; 0.5642 0.4104 0.6813; 0.6838 0.4104 0.9337; 0.6327 0.6458 0.1256; 0.6160 0.6449 0.3758; 0.6331 0.6437 0.6255; 0.6158 0.6440 0.8768; 0.5653 0.9108 0.1835; 0.6844 0.9118 0.4331; 0.5660 0.9119 0.6829; 0.6860 0.9108 0.9321; 0.8833 0.1050 0.1240; 0.8668 0.1065 0.3760; 0.8822 0.1043 0.6247; 0.8672 0.1026 0.8748; 0.8152 0.3389 0.1797; 0.9324 0.3411 0.4327; 0.8146 0.3371 0.6820; 0.9331 0.3363 0.9293; 0.8821 0.6066 0.1262; 0.8682 0.6056 0.3759; 0.8842 0.6045 0.6255; 0.8669 0.6062 0.8758; 0.8155 0.8385 0.1821; 0.9342 0.8410 0.4297; 0.8149 0.8385 0.6842; 0.9368 0.8365 0.9360"}}, "notes_on_the_results": {"doubts": ["The cell that is listed as the monoclinic phase is strongly distorted, and lies 32% of the way to the tetragonal phase."]}, "run_times": ["one phase's search with PET-MAD, and its r²SCAN+rVV10 relaxations in our DFT code, 5 runs (96 atoms): 59 to 85 s each on 4 vCPUs (AMD EPYC).", "r²SCAN+rVV10 single points in our DFT code with a vacancy on each distinct site, and relaxations with steps from PET-MAD, 4 runs (95 atoms): 2,532 to 3,809 s each on 4 vCPUs (AMD EPYC).", "tighter r²SCAN+rVV10 relaxations of the phases in our DFT code, 6 runs (95 atoms): 46 to 140 s each on 8 vCPUs (AMD EPYC, Intel Xeon).", "one phase's r²SCAN+rVV10 relaxations in our DFT code as a clamped film, with starts and steps from PET-MAD, 5 runs (95 atoms): 221 to 1,215 s each on 8 vCPUs (AMD EPYC, Intel Xeon).", "r²SCAN+rVV10 single points in our DFT code with a vacancy on each distinct site, and relaxations with steps from PET-MAD (95 atoms): 2,154 s on 8 vCPUs (AMD EPYC).", "r²SCAN+rVV10 single points in our DFT code, with a search for lower electronic states and Bader charges (95 atoms): 4,740 s on 8 vCPUs (Intel Xeon).", "the phases, bands and saddle relaxed again in r²SCAN, in our DFT code, with steps from PET-MAD (95 atoms): 6,429 s on 8 vCPUs (Intel Xeon).", "tighter r²SCAN relaxations of the phases in our DFT code (95 atoms): 265 s on 8 vCPUs (AMD EPYC).", "r²SCAN single points in our DFT code, with a search for lower electronic states (95 atoms): 708 s on 8 vCPUs (AMD EPYC).", "the phases, bands and saddle relaxed again in PBEsol, in our DFT code, with steps from PET-MAD (95 atoms): 2,769 s on 8 vCPUs (Intel Xeon).", "tighter PBEsol relaxations of the phases in our DFT code (95 atoms): 334 s on 8 vCPUs (Intel Xeon).", "PBEsol single points in our DFT code, with a search for lower electronic states (95 atoms): 167 s on 8 vCPUs (AMD EPYC).", "the phases, bands and saddle relaxed again in LDA, in our DFT code, with steps from PET-MAD (95 atoms): 2,469 s on 8 vCPUs (AMD EPYC).", "tighter LDA relaxations of the phases in our DFT code (95 atoms): 202 s on 8 vCPUs (AMD EPYC).", "LDA single points in our DFT code, with a search for lower electronic states (95 atoms): 194 s on 8 vCPUs (AMD EPYC).", "HSE06 single points in our DFT code, with a search for lower electronic states (95 atoms): 71 s on one H100."]}